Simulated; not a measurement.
{"formula": "SrGe(PO4)2", "space_group": "C2/c", "property": "orbital make-up of the electronic states", "method": {"name": "r²SCAN, with Löwdin's projections of the states", "program": "our DFT code", "known_error": "In our tests on 61 crystals, our DFT code and VASP agreed within 0.05 eV on a centre and 1 point on a share nine times in ten, but another choice of orbitals often changes a share by 10 to 60% of itself, and typically moves a centre by 0.1 eV, or by 0.3 for an early metal's d and 0.7 for a metal's p."}, "notes": ["Our DFT code projects the states on free atoms' orbitals, made orthogonal by Löwdin's method, and our own script averages over energy, so counts and shares are approximate.", "A shell's centre is the mean energy of the middle 80% of its filled states, over all its element's atoms, and its marks are the means around their 10% and 90% points. Its count includes its share of the bonds, so a formally empty shell has one too.", "What a shell has below the lowest energy that is counted, as in the 2s bands of N, O and F, is left out, so its count can be short.", "Energies are from the valence-band top, and states are counted down to −12 eV, or −17 for Ge 4s. A shell may have gaps between its marks, so its centre is a mean and needn't be a level. Weight in a distant band can pull a mark far out, and the centre too.", "The shares of the highest filled and the lowest empty state are means over any states that are degenerate with them. Those within 0.3 eV can differ, since a flatter band nearby can outweigh that state.", "The empty d shell of Sr is projected on for the shares, and not for the counts.", "The d shell of Sr is wide enough to take in part of the neighbours' states, so its weight in the filled states can be too high.", "The remaining notes are on the crystal's structure and ground state.", "The gap in r²SCAN is typically 20 to 30% too narrow, by our tests."], "caution": "Some of these results are doubtful; see the notes after them.", "structure": {"cell": {"a": 16.241, "b": 5.077, "c": 7.897, "beta": 115.29}, "sites": [["Sr", "4e", 0, 0.6978, 0.25], ["Ge", "4c", 0.25, 0.25, 0], ["P", "8f", 0.1473, 0.2411, 0.2631], ["O", "8f", 0.0524, 0.2733, 0.1098], ["O", "8f", 0.1505, 0.022, 0.8683], ["O", "8f", 0.1646, 0.4722, 0.4042], ["O", "8f", 0.2251, 0.2344, 0.2043]], "relaxed_in": "r²SCAN", "starting_structure": "a measured one from the Crystallography Open Database"}, "values": {"filled_shells": {"Ge 4s": {"electrons_per_atom": 0.6, "centre_eV": -9.64, "lower_mark_eV": -10.8, "upper_mark_eV": -4.9}, "Ge 4p": {"electrons_per_atom": 1.0, "centre_eV": -6.6, "lower_mark_eV": -8.6, "upper_mark_eV": -3.1}, "P 3p": {"electrons_per_atom": 1.1, "centre_eV": -5.14, "lower_mark_eV": -7.8, "upper_mark_eV": -2.5}, "O 2p": {"electrons_per_atom": 5.1, "centre_eV": -2.81, "lower_mark_eV": -7.0, "upper_mark_eV": -0.6}}, "shares_within_0.3_eV_of_the_valence_band_top_percent": {"O 2p": 98, "Sr 4d": 1, "the rest": 1}, "shares_within_0.3_eV_of_the_conduction_band_bottom_percent": {"Ge 4s": 34, "O 2p": 16, "P 3p": 3, "Sr 4d": 1, "the rest": 45}, "shares_of_the_highest_filled_state_percent": {"O 2p": 99, "the rest": 1}, "shares_of_the_lowest_empty_state_percent": {"Ge 4s": 30, "O 2p": 13, "P 3p": 2, "the rest": 56}}, "ground_state": {"method": "r²SCAN", "program": "our DFT code", "energy_above_hull_meV_per_atom": 0, "magnetic_order": "none"}, "notes_on_the_results": {"notes": ["The rest of the states lies in shells that aren't named, such as most elements' outer s, or in no orbital, as between the atoms. At the conduction-band bottom it is so large that the named shells are a poor description. Most metals' empty p shells aren't projected on, so their neighbours' counts and shares take in part of that weight."]}, "run_times": {"this_property": ["Our DFT code, r²SCAN single point with density of states, 2 runs (24 atoms, 144 k-points, 1,152-point k-mesh for the density of states): 40 to 55 s each on 16 vCPUs (AMD EPYC).", "Of these, the runs added for the analysis of the shells (methods run: r²SCAN) used 11 vCPU-minutes.", "Of these, the runs added for the analysis of the band edges (methods run: r²SCAN) used 15 vCPU-minutes.", "A calculation may also rest on runs that weren't added for it."]}}